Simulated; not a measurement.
{"series": "RhCl(CO)2* → Rh(CO)2* + Cl* on MnP-type RhSi(011)", "what_changes": "the layer that covers the face", "about": "These values are gathered from the members' own records, and the series may have further members that aren't given here. A pair of members is compared in the methods that have both. The methods disagree on it if two put it in opposite orders, each by more than any stated margin, and it's otherwise too close to tell if one is within that margin. Signs are counted likewise. A percentage is null where the mean size is within the margin. Agreement between methods doesn't show that they're right.", "quantities": [{"quantity": "the top above the free molecule, in eV", "methods_and_checks": ["Plane-wave PAW DFT. rev-vdW-DF2 made the structures and vibrations, from starts that learned potentials proposed, and r²SCAN+rVV10, optB88-vdW and RPBE are single points on those structures. optB88-vdW is close kin to rev-vdW-DF2, so their agreement shows little. RPBE has no dispersion, so it binds large fragments too weakly, to the slab and to each other. A star marks what is adsorbed. Energies are electronic, with no zero-point energy unless they say so. PET-MAD ran with D3 dispersion. A covered cell keeps its whole layer, and no barrier to getting through that is counted. Against 15 barriers of small molecules on Ru, Rh, Ir and NiAl, derived from measurements (three are those of functionals that match molecular beams, one of them RPBE), the mean absolute error was 0.41 eV (46% of the mean size) in rev-vdW-DF2, 0.50 (55%) in r²SCAN+rVV10, 0.35 (39%) in optB88-vdW and 0.16 (18%) in RPBE. On average rev-vdW-DF2 put the 7 from the gas 0.56 eV (77%) too low, the 5 splittings on the surface 0.29 eV (31%) too low and the 3 recombinations 0.28 eV (22%) too high. In rev-vdW-DF2, 29 differences between them of over 0.2 eV (0.87 on average) were 58% off, and 86% had the right sign. So rev-vdW-DF2 missed our pass mark (0.2 eV and 25%, with differences under 50% off and 85% right in sign). RPBE met it. Trends between faces are barely tested. No measured case had a halogen, a precursor or a large ligand, or was on Mo or a silicide. That check is of clean faces. Among spectators only two values were checked, water's binding among O on Ru and CO's barrier to burning among O on Rh (with 0.44 of a layer, against the measured 0.5), and the mean absolute error was 0.18 eV (20% of the mean size) in rev-vdW-DF2, 0.33 (37%) in r²SCAN+rVV10, 0.18 (21%) in optB88-vdW and 0.27 (30%) in RPBE. These are too few for a pass."], "members": [{"member": "none", "rev-vdW-DF2": -3.36, "r²SCAN+rVV10": -3.62, "optB88-vdW": -3.36, "RPBE": -1.94}, {"member": "N(CH3)2*, 6 in the cell, or 3.8 a nm²", "note": "Its own record lists doubts.", "rev-vdW-DF2": -3.02, "r²SCAN+rVV10": -3.4, "optB88-vdW": -3.08, "RPBE": -0.66}, {"member": "CH3*, 12 in the cell, or 7.6 a nm²", "note": "Its own record lists doubts. ", "r²SCAN+rVV10": -1.57, "optB88-vdW": -1.29, "RPBE": 1.19}, {"member": "Cl*, 12 in the cell, or 7.6 a nm²", "note": "Its own record lists doubts. ", "rev-vdW-DF2": -1.97, "r²SCAN+rVV10": -2.19, "optB88-vdW": -1.87, "RPBE": 0.64}, {"member": "I*, 12 in the cell, or 7.6 a nm²", "note": "The saddle's mode hardly changes the reacting Rh–Cl distance, so it's mainly another motion, such as a turn, a slide or an approach to the slab. Its own record lists doubts.", "r²SCAN+rVV10": -0.18, "optB88-vdW": -0.27, "RPBE": 1.16}, {"member": "H*, 20 in the cell, or 12.6 a nm²", "note": "Its own record lists doubts. ", "rev-vdW-DF2": -2.04, "r²SCAN+rVV10": -2.05, "optB88-vdW": -1.94, "RPBE": -0.37}, {"member": "Si*, 20 in the cell, or 12.6 a nm²", "note": "The saddle's mode hardly changes the reacting Rh–Cl distance, so it's mainly another motion, such as a turn, a slide or an approach to the slab. Its own record lists doubts.", "rev-vdW-DF2": -2.91, "r²SCAN+rVV10": -3.11, "optB88-vdW": -2.99, "RPBE": -1.64}, {"member": "Rh*, 32 in the cell, or 20.2 a nm²", "note": "Its own record lists doubts.", "rev-vdW-DF2": -4.78, "r²SCAN+rVV10": -5.36, "optB88-vdW": -4.75, "RPBE": -2.96}]}]}